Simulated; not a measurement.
{"formula": "In2V3Cl8", "space_group": "C2/m", "property": "magnetic ground state among collinear orders", "method": {"name": "r²SCAN+U+rVV10 (U = 1 eV on V)", "program": "dft", "known_error": "On oxides and halides with a U in our tests, it told rightly whether a magnet has a net moment or is an antiferromagnet in 158 of 184, missed measured ordered moments by 0.3 μB on average, and gave an order to 10 of 11 that really have none. Its competing phases and elements may have used any of our builds. Put on one zero, their energies agreed within 0.13 meV per atom in nine of ten, but about one magnetic run in fifty ended in another state."}, "notes": ["The moments are spins alone, and a site's is that within a sphere whose radius is about 0.4 of its atom's shortest bond.", "A label such as V1 counts that element's sites, in the structure's order.", "In our tests on five chlorides and bromides, the gap in r²SCAN with a U was up to 1.5 eV too narrow."], "caution": "Some of these results are doubtful; see the notes after them.", "values": {"magnetic_order": "antiferromagnetic", "kind_of_order_is_decided_in_this_method": true, "net_moment_μB_per_formula_unit": 0.0, "site_moments_μB": {"V1": [2.46, -2.46], "V2": [2.47, -2.47]}, "list_of_orders": [{"order": "the ground state's order (spins opposed in all of the V2–V2 pairs at 3.63 Å, all of the V1–V2 pairs at 3.70 Å and none of the V1–V1 pairs at 6.39 Å)", "energy_meV_per_magnetic_atom": -10.7}, {"order": "spins opposed in all of the V2–V2 pairs at 3.63 Å, half of the V1–V2 pairs at 3.70 Å and none of the V1–V1 pairs at 6.39 Å", "energy_meV_per_magnetic_atom": -10.4}, {"order": "spins opposed in all of the V2–V2 pairs at 3.63 Å, half of the V1–V2 pairs at 3.70 Å and all of the V1–V1 pairs at 6.39 Å", "energy_meV_per_magnetic_atom": -10.2}, {"order": "parallel spins", "energy_meV_per_magnetic_atom": 0}]}, "structure": {"cell": {"a": 15.637, "b": 7.291, "c": 6.302, "beta": 106.33}, "sites": [["In", "4i", 0.2791, 0, 0.8456], ["V", "2a", 0, 0, 0], ["V", "4h", 0, 0.2546, 0.5], ["Cl", "4i", 0.092, 0, 0.3973], ["Cl", "4i", 0.4007, 0, 0.5665], ["Cl", "8j", 0.0918, 0.2393, 0.8917]], "relaxed_in": "r²SCAN+U+rVV10 (U = 1 eV on V)", "starting_structure": "a calculated one from the Alexandria database"}, "ground_state": {"method": "r²SCAN+U+rVV10", "program": "dft", "energy_above_hull_meV_per_atom": 44}, "notes_on_the_results": {"notes": ["By their coarse meshes of k-points, the list's energies can be several meV off.", "Spins are opposed in all of the V2–V2 pairs at 3.58 Å and in all of the V1–V2 pairs at 3.66 Å. The spins form alternating (110) layers, 1.7 to 3.2 Å apart.", "This is the lowest state found from 13 collinear starts. The list's distances and energies, per V, are from rougher runs with fewer k-points, on the structure relaxed from parallel spins. With the two compared states relaxed and with the full k-points, this state lies 15.4 meV per V below parallel spins. The list leaves out further states, from −7.0 up."]}}